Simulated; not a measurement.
{"material": "I-4 Ti₃Ge(101) on Pm-3m LaPd₃(111)", "family": "joints between two conductors", "design": {"substrate": "LaPd3", "film": "Ti3Ge", "fit": 1}, "method": "One abrupt interface between two stoichiometric slabs in vacuum, at 0 K, with the film strained to the substrate. Each crystal was relaxed beforehand in r²SCAN+rVV10 in VASP. The learned potential PET-MAD ranked its faces and endings, and with D3 chose the arrangement, and but for a ferromagnet set the film's thinning and inner displacements and each slab's far face, which DFT holds as they are. r²SCAN+rVV10 in our DFT code (PAW, 480 eV, dipole correction) relaxed up to 6 Å on each side of the interface, and the same atoms of each slab alone, for up to three pairs of endings. The values are those of the pair with the highest work of separation less what its two cuts cost in the potential.", "check_against_measurements": {"summary": "The works were compared with published values for 30 pairs. The 6 pairs of solid elements, whose values rest on estimated surface energies, were 0.27 J/m² off (root mean square), but the 24 of a metal on a carbide, nitride or boride, mostly measured as liquid drops and then raised by 28% (the median by which the solid metals' calculated surface energies exceed their liquids' measured surface tensions), were 1.3 J/m² too high on average, and their differences hardly beat predicting none (1.15 against 1.26 J/m²). The work functions of 41 faces, nearly all of elements, were 0.31 eV off, and 0.11 eV too low on average. Works between other compounds, and the distance, are unchecked. About a fifth of the library was added after this comparison: most of its magnets, ordered alloys and semimetals, every crystal of over 24 atoms, and those with Pr, Nd or a noble gas.", "properties": {"work of separation": {"bar": "missed, with an error in a change of 1.18 J/m², against a bar of 0.45 and 1.44 for predicting no change", "least_change_taken_as_resolved": "1.45 J/m²"}, "contact potential": {"bar": "missed, with an error in a change of 0.41 eV, against a bar of 0.30 and 0.82 for predicting no change", "least_change_taken_as_resolved": "0.45 eV"}}}, "known_limit": "Where a line on other endings gives only their values, their warnings weren't printed. Such an ending may have a field, charge in its bands, next to no gap or rearranged atoms, as about half of those in a test of junctions did.", "warnings": ["Nothing tests whether the two crystals would react, or whether this interface could be grown. Other faces, endings or oxygen contents can give very different values."], "caution": "Some of these results are doubtful; see the notes after them.", "substrate": {"formula": "LaPd3", "space_group": "Pm-3m", "lattice_lengths_A": [4.184, 4.184, 4.184], "face": "(111)", "cells_in_the_ending": 1, "outer_planes_before_relaxing": "LaPd₃, LaPd₃ at 2.4 Å", "bare_work_function_eV": 3.7}, "film": {"formula": "Ti3Ge", "space_group": "I-4", "lattice_lengths_A": [10.184, 10.184, 5.129], "face": "(101)", "cells_in_the_ending": 1, "outer_planes_before_relaxing": "Ti₂, TiGe at 0.8 Å, Ti₂Ge at 1.3 Å, Ti at 1.8 Å", "bare_work_function_eV": 3.75}, "fit": "2 cells of Ti₃Ge(101) on 4 of LaPd₃(111), with [010] along [1-21], in 121.3 Å² and 176 atoms; the film is strained by +3.8% and +0.6% in the plane and −1.3% along its normal", "values": {"work_of_separation_J_per_m2": 2.9, "shortest_distance_across_A": 2.43, "contact_potential_eV": 0.05}, "standard_errors": {"work_of_separation_J_per_m2": 0.02, "contact_potential_eV": 0.14, "shortest_distance_across_A": 0.03}, "definitions": {"work_of_separation_J_per_m2": "The energy to part the interface into two relaxed slabs, with the film still strained.", "shortest_distance_across_A": "The shortest distance between an atom of the substrate and one of the film.", "contact_potential_eV": "The film's work function less the substrate's, on the bare faces that join.", "standard_errors": "Rough allowances for tied endings, a field in a slab or charge in r²SCAN's bands. They aren't statistical, and leave out the method's own error."}, "search": ["the learned potential PET-MAD, with D3's dispersion, relaxed 48 placings of 3 pairs of endings, and has a work of separation of 3.10 J/m² for this one", "LaPd₃ ends, before relaxing and in one cell of its face, in LaPd₃, LaPd₃ at 2.4 Å", "Ti₃Ge ends, before relaxing and in one cell of its face, in Ti₂, TiGe at 0.8 Å, Ti₂Ge at 1.3 Å, Ti at 1.8 Å"], "other_endings": ["in the same DFT with Ti₃Ge ending in Ge, Ti₂ at 0.7 Å, Ti₃ at 1.2 Å, TiGe at 1.8 Å, which ranks 0.06 J/m² behind: contact potential +0.32 eV and work of separation 2.92 J/m²", "in the same DFT with Ti₃Ge ending in Ti, TiGe at 0.6 Å, Ti₂Ge at 1.1 Å, Ti at 1.6 Å, which ranks 0.07 J/m² behind: contact potential −0.01 eV and work of separation 2.86 J/m²", "another pair of endings ties with the first, in this ranking or in the potential's alone, so its values could have come first"], "bonding": "shortest distance across 2.43 Å (Ti–Pd, the film's atom first); contacts within 1.17 times their covalent radii and 0.7 Å of both atoms' shortest: Ti–Pd 23.1 per nm² at 2.43–3.47 Å, Ge–Pd 2.5 per nm² at 2.58–2.73 Å, Ge–La 2.5 per nm² at 2.97–3.09 Å, Ti–La 3.3 per nm² at 3.11–3.23 Å", "structure": {"cell_A": [[0.0, 10.248, 0.0], [-11.833, 0.0, 0.0], [0.0, 0.0, 38.4]], "symbols": "La Pd Pd Pd La Pd Pd Pd La Pd Pd Pd La Pd Pd Pd La Pd Pd Pd La Pd Pd Pd La Pd Pd Pd La Pd Pd Pd La Pd Pd Pd La Pd Pd Pd La Pd Pd Pd La Pd Pd Pd La Pd Pd Pd La Pd Pd Pd La Pd Pd Pd La Pd Pd Pd La Pd Pd Pd La Pd Pd Pd La Pd Pd Pd La Pd Pd Pd Ge Ti Ti Ti Ti Ti Ti Ge Ti Ti Ti Ge Ge Ti Ti Ti Ge Ti Ti Ti Ti Ti Ti Ge Ti Ti Ti Ge Ge Ti Ti Ti Ge Ti Ti Ti Ti Ti Ti Ge Ti Ti Ti Ge Ge Ti Ti Ti Ge Ti Ti Ti Ti Ti Ti Ge Ti Ti Ti Ge Ge Ti Ti Ti Ge Ti Ti Ti Ti Ti Ti Ge Ti Ti Ti Ge Ge Ti Ti Ti Ge Ti Ti Ti Ti Ti Ti Ge Ti Ti Ti Ge Ge Ti Ti Ti", "substrate_atoms": 80, "positions_from_the_learned_potential_A": [[-5.92, 3.43, 6.99], [-1.5, 0.87, 7.22], [-2.96, 3.4, 7.22], [-4.42, 0.87, 7.22], [-5.92, 0.0, 9.55], [-4.47, 2.58, 9.53], [-2.96, 10.22, 9.53], [-7.36, 2.59, 9.53], [-2.96, 1.71, 11.95], [-7.4, 4.27, 11.95], [-5.92, 1.71, 11.95], [-4.44, 4.27, 11.95], [-5.97, 3.48, 14.32], [-1.53, 0.84, 14.41], [-2.9, 3.52, 14.29], [-4.45, 0.82, 14.28], [-6.0, 0.24, 16.59], [-4.35, 2.65, 16.41], [-5.84, 5.32, 16.85], [-6.67, 2.91, 18.0], [-8.88, 8.55, 6.99], [-4.46, 6.0, 7.22], [-5.91, 8.53, 7.22], [-7.38, 6.0, 7.22], [-8.87, 5.13, 9.55], [-7.43, 7.71, 9.53], [-5.92, 5.09, 9.53], [-10.32, 7.71, 9.53], [-5.92, 6.83, 11.95], [-10.35, 9.39, 11.95], [-8.88, 6.83, 11.95], [-7.4, 9.39, 11.95], [-8.86, 8.53, 14.47], [-4.39, 6.0, 14.4], [-5.91, 8.53, 14.43], [-7.39, 5.99, 14.4], [-8.95, 4.78, 16.64], [-7.37, 7.58, 16.89], [-8.33, 10.12, 18.34], [-10.74, 7.41, 16.66], [-0.0, 3.43, 6.99], [-7.42, 0.87, 7.22], [-8.87, 3.4, 7.22], [-10.33, 0.87, 7.22], [-11.83, 0.0, 9.55], [-10.39, 2.58, 9.53], [-8.87, 10.22, 9.53], [-1.44, 2.59, 9.53], [-8.88, 1.71, 11.95], [-1.48, 4.27, 11.95], [0.0, 1.71, 11.95], [-10.35, 4.27, 11.95], [-0.02, 3.36, 14.42], [-7.45, 0.87, 14.31], [-8.91, 3.38, 14.26], [-10.36, 0.84, 14.27], [-11.64, 10.17, 16.59], [-9.29, 1.91, 16.72], [-0.1, 5.08, 16.89], [-1.61, 2.41, 16.9], [-2.96, 8.55, 6.99], [-10.38, 6.0, 7.22], [-11.83, 8.53, 7.22], [-1.46, 6.0, 7.22], [-2.96, 5.13, 9.55], [-1.51, 7.71, 9.53], [-11.83, 5.09, 9.53], [-4.4, 7.71, 9.53], [-0.0, 6.83, 11.95], [-4.44, 9.39, 11.95], [-2.96, 6.83, 11.95], [-1.48, 9.39, 11.95], [-2.95, 8.53, 14.47], [-10.34, 5.93, 14.33], [-0.0, 8.56, 14.26], [-1.44, 6.0, 14.38], [-2.86, 5.22, 16.82], [-1.42, 7.87, 17.71], [-3.03, 0.09, 17.05], [-4.41, 7.81, 17.07], [-2.47, 2.43, 31.41], [-5.84, 7.19, 30.84], [-4.11, 4.32, 30.58], [-7.19, 9.83, 30.52], [-4.61, 1.32, 30.34], [-7.89, 5.2, 30.27], [-8.84, 2.0, 29.77], [-6.36, 3.15, 29.74], [-10.9, 3.72, 28.95], [-1.8, 2.57, 28.78], [-5.56, 5.71, 28.66], [-2.97, 4.97, 28.42], [-3.55, 0.65, 28.18], [-6.47, 0.95, 28.14], [-4.57, 3.05, 27.64], [-7.63, 3.86, 27.44], [-5.88, 7.52, 26.81], [-9.24, 1.76, 26.58], [-7.7, 9.35, 26.23], [-4.62, 9.8, 26.12], [-2.25, 1.32, 25.99], [-5.6, 4.99, 25.75], [-6.4, 1.94, 25.56], [-3.92, 3.14, 25.0], [-8.42, 3.64, 24.59], [-11.19, 2.47, 24.3], [-9.01, 0.55, 24.1], [-6.39, 10.04, 24.04], [-7.12, 5.76, 23.75], [-4.05, 0.84, 23.64], [-2.08, 3.09, 23.07], [-5.25, 3.93, 22.97], [-9.4, 2.42, 22.3], [-6.89, 1.71, 22.27], [-5.47, 9.27, 21.68], [-8.19, 4.8, 21.67], [-5.67, 6.39, 21.54], [-3.22, 4.95, 21.1], [-3.96, 1.93, 21.24], [-1.57, 3.14, 20.33], [-5.96, 3.69, 20.39], [-8.76, 2.6, 19.74], [-6.4, 0.92, 19.79], [-4.06, 10.11, 19.5], [-4.76, 5.82, 19.17], [-7.41, 5.65, 19.15], [-11.53, 3.05, 18.51], [-3.83, 2.55, 18.8], [-8.39, 7.56, 31.41], [-11.75, 2.07, 30.84], [-10.03, 9.45, 30.58], [-1.27, 4.71, 30.52], [-10.53, 6.44, 30.34], [-1.97, 0.08, 30.27], [-2.92, 7.13, 29.77], [-0.44, 8.27, 29.74], [-4.99, 8.84, 28.95], [-7.72, 7.69, 28.78], [-11.48, 0.58, 28.66], [-8.88, 10.1, 28.42], [-9.47, 5.77, 28.18], [-0.55, 6.07, 28.14], [-10.49, 8.17, 27.64], [-1.72, 8.99, 27.44], [-11.79, 2.39, 26.81], [-3.32, 6.88, 26.58], [-1.78, 4.23, 26.23], [-10.53, 4.67, 26.12], [-8.17, 6.45, 25.99], [-11.52, 10.11, 25.75], [-0.49, 7.06, 25.56], [-9.84, 8.26, 25.0], [-2.5, 8.77, 24.59], [-5.28, 7.59, 24.3], [-3.1, 5.67, 24.1], [-0.48, 4.92, 24.04], [-1.24, 0.65, 23.71], [-9.96, 5.96, 23.67], [-8.03, 8.17, 23.23], [-11.22, 9.05, 22.92], [-3.48, 7.56, 22.33], [-0.99, 6.8, 22.09], [-11.3, 4.24, 21.65], [-2.22, 9.78, 21.61], [-11.73, 1.35, 21.5], [-8.98, 10.0, 21.13], [-10.22, 6.98, 21.24], [-7.74, 7.67, 20.78], [-0.11, 8.75, 20.15], [-2.97, 7.7, 19.75], [-0.56, 5.9, 19.47], [-9.91, 4.99, 19.54], [-10.6, 0.68, 19.27], [-1.58, 0.71, 19.18], [-6.05, 8.29, 19.0], [-9.34, 7.81, 18.65]], "relaxed_positions_A": [[-5.92, 3.43, 6.99], [-1.5, 0.87, 7.22], [-2.96, 3.4, 7.22], [-4.42, 0.87, 7.22], [-5.92, 0.0, 9.55], [-4.47, 2.58, 9.53], [-2.96, 10.22, 9.53], [-7.36, 2.59, 9.53], [-2.96, 1.71, 11.95], [-7.4, 4.27, 11.95], [-5.92, 1.71, 11.95], [-4.44, 4.27, 11.95], [-5.96, 3.47, 14.32], [-1.51, 0.85, 14.42], [-2.92, 3.51, 14.32], [-4.43, 0.86, 14.34], [-6.05, 0.25, 16.64], [-4.37, 2.69, 16.5], [-5.85, 5.29, 16.92], [-6.68, 2.9, 18.08], [-8.88, 8.55, 6.99], [-4.46, 6.0, 7.22], [-5.91, 8.53, 7.22], [-7.38, 6.0, 7.22], [-8.87, 5.13, 9.55], [-7.43, 7.71, 9.53], [-5.92, 5.09, 9.53], [-10.32, 7.71, 9.53], [-5.92, 6.83, 11.95], [-10.35, 9.39, 11.95], [-8.88, 6.83, 11.95], [-7.4, 9.39, 11.95], [-8.85, 8.52, 14.46], [-4.42, 6.02, 14.43], [-5.91, 8.54, 14.43], [-7.39, 5.97, 14.43], [-8.93, 4.68, 16.69], [-7.37, 7.56, 16.84], [-8.47, 9.98, 18.45], [-10.84, 7.34, 16.68], [-0.0, 3.43, 6.99], [-7.42, 0.87, 7.22], [-8.87, 3.4, 7.22], [-10.33, 0.87, 7.22], [-11.83, 0.0, 9.55], [-10.39, 2.58, 9.53], [-8.87, 10.22, 9.53], [-1.44, 2.59, 9.53], [-8.88, 1.71, 11.95], [-1.48, 4.27, 11.95], [0.0, 1.71, 11.95], [-10.35, 4.27, 11.95], [-0.02, 3.37, 14.39], [-7.39, 0.85, 14.27], [-8.9, 3.39, 14.25], [-10.37, 0.82, 14.26], [-11.56, 10.23, 16.62], [-8.89, 1.69, 16.51], [-0.09, 4.98, 16.92], [-1.61, 2.45, 16.85], [-2.96, 8.55, 6.99], [-10.38, 6.0, 7.22], [-11.83, 8.53, 7.22], [-1.46, 6.0, 7.22], [-2.96, 5.13, 9.55], [-1.51, 7.71, 9.53], [-11.83, 5.09, 9.53], [-4.4, 7.71, 9.53], [0.0, 6.83, 11.95], [-4.44, 9.39, 11.95], [-2.96, 6.83, 11.95], [-1.48, 9.39, 11.95], [-2.92, 8.54, 14.43], [-10.31, 5.92, 14.35], [0.02, 8.55, 14.3], [-1.43, 6.0, 14.4], [-2.87, 5.27, 16.82], [-1.5, 7.9, 17.65], [-3.04, 0.1, 17.02], [-4.4, 7.8, 16.96], [-2.53, 2.45, 31.51], [-5.89, 7.21, 30.94], [-4.17, 4.34, 30.68], [-7.25, 9.85, 30.62], [-4.67, 1.33, 30.44], [-7.95, 5.22, 30.37], [-8.9, 2.02, 29.87], [-6.41, 3.16, 29.84], [-10.96, 3.74, 29.05], [-1.86, 2.58, 28.88], [-5.62, 5.72, 28.76], [-3.02, 4.99, 28.52], [-3.61, 0.66, 28.28], [-6.52, 0.96, 28.25], [-4.63, 3.06, 27.74], [-7.69, 3.88, 27.54], [-5.94, 7.53, 26.91], [-9.3, 1.78, 26.69], [-7.75, 9.37, 26.33], [-4.67, 9.81, 26.22], [-2.31, 1.34, 26.1], [-5.66, 5.0, 25.85], [-6.46, 1.95, 25.66], [-3.98, 3.16, 25.1], [-8.48, 3.66, 24.7], [-11.25, 2.48, 24.4], [-9.07, 0.56, 24.2], [-6.45, 10.06, 24.14], [-7.18, 5.8, 23.83], [-4.08, 0.83, 23.7], [-2.16, 3.11, 23.18], [-5.29, 3.98, 23.05], [-9.46, 2.47, 22.41], [-6.94, 1.71, 22.27], [-5.51, 9.32, 21.71], [-8.19, 4.76, 21.73], [-5.75, 6.4, 21.59], [-3.22, 4.95, 21.2], [-4.21, 1.9, 21.36], [-1.65, 3.0, 20.57], [-5.94, 3.71, 20.43], [-8.79, 2.61, 19.85], [-6.53, 0.82, 19.78], [-4.11, 10.13, 19.52], [-4.71, 5.83, 19.25], [-7.39, 5.7, 19.19], [-11.72, 3.12, 18.7], [-3.67, 2.54, 18.84], [-8.44, 7.57, 31.51], [-11.81, 2.08, 30.94], [-10.09, 9.46, 30.68], [-1.33, 4.72, 30.62], [-10.58, 6.46, 30.44], [-2.03, 0.09, 30.37], [-2.98, 7.14, 29.87], [-0.5, 8.29, 29.84], [-5.05, 8.86, 29.05], [-7.77, 7.71, 28.88], [-11.54, 0.6, 28.76], [-8.94, 10.11, 28.52], [-9.53, 5.79, 28.28], [-0.61, 6.09, 28.25], [-10.54, 8.19, 27.74], [-1.77, 9.0, 27.54], [-11.85, 2.41, 26.91], [-3.38, 6.9, 26.69], [-1.84, 4.24, 26.33], [-10.59, 4.69, 26.22], [-8.23, 6.46, 26.1], [-11.58, 10.13, 25.85], [-0.54, 7.08, 25.66], [-9.9, 8.28, 25.1], [-2.56, 8.78, 24.7], [-5.34, 7.61, 24.4], [-3.15, 5.69, 24.2], [-0.53, 4.93, 24.14], [-1.29, 0.68, 23.81], [-10.0, 5.96, 23.73], [-8.1, 8.21, 23.24], [-11.24, 9.09, 23.01], [-3.53, 7.59, 22.4], [-1.02, 6.83, 22.16], [-11.36, 4.29, 21.71], [-2.27, 9.85, 21.67], [-11.74, 1.31, 21.63], [-9.15, 10.04, 21.24], [-10.21, 7.01, 21.29], [-7.71, 7.89, 20.73], [-0.06, 8.84, 20.28], [-2.93, 7.75, 19.8], [-0.52, 6.05, 19.5], [-9.92, 4.98, 19.6], [-10.65, 0.82, 19.32], [-1.59, 0.67, 19.15], [-5.99, 8.2, 18.91], [-9.41, 7.66, 18.61]], "largest_force_eV_per_A": 0.051}, "notes_on_the_results": {"warnings": ["The interface has rearranged, moving an atom of Pd in LaPd₃ by 1.7 Å and an atom of Ti in Ti₃Ge by 1.6 Å. The work includes that, and another search could end elsewhere."]}, "run_times": ["structure search with the learned potential PET-MAD and D3 (176 atoms): 436 s on 16 vCPUs (AMD EPYC).", "r²SCAN+rVV10 relaxation of a slab in our DFT code, 7 runs (80 to 176 atoms): 186 to 932 s each on 16 vCPUs (AMD EPYC, Intel Xeon).", "r²SCAN+rVV10 single point of a slab in our DFT code, 3 runs (176 atoms): 469 to 1,283 s each on 60 vCPUs (AMD EPYC, Intel Xeon).", "r²SCAN+rVV10 single point of a slab in our DFT code, 4 runs (80 to 96 atoms): 143 to 429 s each on 16 vCPUs (AMD EPYC, Intel Xeon)."]}